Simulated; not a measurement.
{"formula": "TbFe2Zn20", "space_group": "Fd-3m", "property": "electric field gradients and quadrupole couplings", "method": {"name": "r²SCAN", "program": "our DFT code", "known_error": "In our tests on 74 crystals, none a known magnet or with a U, 83 quadrupole couplings lay typically 10% from the measured ones, but small ones can be far off, and in four salts with nearly degenerate d orbitals Fe's Mössbauer splittings were mostly 1.6 to 3 times too large."}, "notes": ["The gradients are for atoms at rest. Vzz is the tensor's principal value of largest size. A coupling is the size of eQVzz/h, for the isotope's tabulated quadrupole moment Q (Stone, IAEA, INDC(NDS)-0833, 2021). A site's number counts its element's sites in the structure's order.", "The gradients are those of the magnetic state, whose order, uneven filling of the orbitals or slight distortion can give a site a gradient or an asymmetry that the structure's symmetry forbids. Where it makes a site's atoms differ, the largest is given. An NQR line leaves out the hyperfine field of that order, which would split it.", "In our tests on five metals of lanthanides with 4f in the core, each relaxed in both codes, our DFT code's and VASP's gradients at atoms other than the lanthanide and Pt differed by up to a quarter, and small ones and their asymmetries by more.", "Any hyperfine field from the 4f moments of Tb is left out.", "The remaining notes are on the crystal's structure and ground state.", "Tb is calculated as trivalent, with its 4f electrons held in the core, so their moment and levels are left out. Its PAW file is pslibrary's, regenerated with an added f projector that was set by agreement with VASP.", "r²SCAN puts the magnetic metals Cr, Fe and Co too low in energy beside many of their compounds, so one that has been made can seem unstable, most of all where that element is among its competing phases.", "r²SCAN can give a metal moments that are too large, or that the real one lacks, and can choose the wrong order."], "caution": "Some of these results are doubtful; see the notes after them.", "values": {"sites": {"Tb": {"Vzz_1e21_V_per_m2": 0.0}, "Fe": {"Vzz_1e21_V_per_m2": -4.76, "asymmetry": 0.0}, "Zn1": {"Vzz_1e21_V_per_m2": -4.35, "asymmetry": 0.0, "Vzz_axis": "along ⟨111⟩ (towards a neighbouring Tb)", "isotope": "67Zn", "quadrupole_coupling_size_MHz": 12.8, "highest_NQR_line_MHz": 3.85}, "Zn2": {"Vzz_1e21_V_per_m2": -9.72, "asymmetry": 0.18, "Vzz_axis": "along ⟨110⟩ (towards a neighbouring Fe)", "isotope": "67Zn", "quadrupole_coupling_size_MHz": 28.7, "highest_NQR_line_MHz": 8.55}, "Zn3": {"Vzz_1e21_V_per_m2": -5.88, "asymmetry": 0.6, "Vzz_axis": "towards a neighbouring Fe", "isotope": "67Zn", "quadrupole_coupling_size_MHz": 17.3, "highest_NQR_line_MHz": 4.9}}}, "structure": {"origin_choice": 2, "cell": {"a": 13.91}, "sites": [["Tb", "8a", 0.125, 0.125, 0.125], ["Fe", "16d", 0.5, 0.5, 0.5], ["Zn", "16c", 0, 0, 0], ["Zn", "48f", 0.4894, 0.125, 0.125], ["Zn", "96g", 0.0588, 0.0588, 0.3266]], "relaxed_in": "r²SCAN", "starting_structure": "a calculated one from the Materials Project"}, "ground_state": {"method": "r²SCAN", "program": "our DFT code", "energy_above_hull_meV_per_atom": 23, "magnetic_order_without_4f_moments": "ferromagnetic", "kind_of_order_is_decided_in_this_method": false}, "notes_on_the_results": {"notes": ["At Fe, a coarser mesh of k-points may change the gradient by up to a quarter, or by 0.04 × 10²¹ V/m² where it is small.", "The remaining notes are on the crystal's structure and ground state.", "The magnetic order is undecided, since the lowest states are too close to rank with confidence."]}, "run_times": {"this_property": ["Our DFT code, r²SCAN single point with electric field gradients, 2 runs (46 atoms, spin-polarised): 2.1 min (5×5×5 k-mesh) and 2.5 min (6×6×6 k-mesh) on 16 vCPUs (Intel Xeon)."]}}